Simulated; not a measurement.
{"formula": "BiCr3(BO3)4", "space_group": "R32", "property": "magnetic ordering temperature, exchange couplings and magnons", "method": {"name": "r²SCAN+U (U = 1 eV on Cr) fit to collinear orders' energies, with a classical Monte Carlo", "program": "The DFT code and UppASD 6.0.2", "known_error": "On oxides and fluorides with a U it was mostly too low, and came within a quarter of the measured ordering temperature for 7 of 9 in our first test but only 1 of 11 in a second, where it gave 0.1 to 2 times the measured one, and it was far too high for a ferromagnetic iodide."}, "notes": ["The couplings are from the energies of collinear orders, with the relaxed crystal held. 17 runs were made, in cells of up to 40 atoms. The k-meshes have 24 to 54 points.", "The Curie–Weiss temperature is much rougher than an ordering temperature, and can have the wrong sign where couplings compete.", "A coupling's neighbours are the number of such pairs that an atom of its first site has, on average.", "With the same couplings, quantum spins S would have mean-field and Curie–Weiss temperatures (S + 1)/S times as large as these classical ones.", "With a U the couplings and magnons may still be too strong. Classical spins order too low, which can hide that in the temperature.", "The values leave out spin–orbit coupling.", "The remaining notes are on the crystal's structure and ground state.", "In our tests on oxides, the gap in r²SCAN with a U missed measured ones by 0.5 eV on average, and was about as often too wide as too narrow.", "With spin–orbit coupling a gap in r²SCAN+U is usually too narrow, so it needn't be nearer the real one than the gap without.", "r²SCAN+U can choose the wrong magnetic order, or give one to a crystal that really has none."], "structure": {"cell": {"a": 9.535, "c": 7.522}, "sites": [["Bi", "3a", 0, 0, 0], ["Cr", "9d", 0.5562, 0, 0], ["B", "3b", 0, 0, 0.5], ["B", "9e", 0.4431, 0, 0.5], ["O", "9e", 0.5879, 0, 0.5], ["O", "9e", 0.8552, 0, 0.5], ["O", "18f", 0.03, 0.218, 0.185]], "relaxed_in": "r²SCAN+U (U = 1 eV on Cr)", "starting_structure": "a calculated one from the Alexandria database"}, "values": {"curie_temperature_K": 18, "mean_field_temperature_K": 23, "curie_weiss_temperature_K": 23, "model_keeps_the_order": true, "magnon_bandwidth_meV": 7.4, "spin_wave_stiffness_meV_Å2": 15, "exchange_stiffness_pJ_per_m": 0.27, "mean_spins_with_what_they_induce_μB": {"Cr": 3.0}, "chief_couplings": [{"pair": "Cr–Cr", "distance_Å": 3.1, "neighbours": 2, "J_meV": 0.29}, {"pair": "Cr–Cr", "distance_Å": 4.45, "neighbours": 2, "J_meV": -0.22}, {"pair": "Cr–Cr", "distance_Å": 4.86, "neighbours": 4, "J_meV": 0.67}, {"pair": "Cr–Cr", "distance_Å": 5.34, "neighbours": 2, "J_meV": 0.09}, {"pair": "Cr–Cr", "distance_Å": 6.05, "neighbours": 6, "J_meV": 0.56}, {"pair": "Cr–Cr", "distance_Å": 6.22, "neighbours": 2, "J_meV": 0.04}, {"pair": "Cr–Cr", "distance_Å": 7.07, "neighbours": 4, "J_meV": -0.04}, {"pair": "Cr–Cr", "distance_Å": 7.45, "neighbours": 2, "J_meV": -0.2}]}, "ground_state": {"method": "r²SCAN+U", "program": "dft", "energy_above_hull_meV_per_atom": 7, "magnetic_order": "ferromagnetic"}, "notes_on_the_results": {"notes": ["They are fitted to E = −Σ J e·e over pairs of unit vectors, so a positive J favours parallel spins. There are 10 couplings, out to 7.4 Å, which take in those of longer bonds. Of the couplings, 1 is too small to tell from none, and taken as none. The fit has no separate term for one bond within that reach. The fit misses the energies by 0.01 meV per spin, where those energies span 5.3 meV per spin.", "All of one atom's couplings add up to: Cr +5.90 meV.", "In the model this order is stable against every small turn, so no spiral, canting or other order lies lower.", "The magnons are from linear spin-wave theory without anisotropy. Their stiffness is the geometric mean of three principal values that run from 5.9 to 24 meV Å²."]}, "run_times": {"this_property": ["r²SCAN+U single point, 4 runs (spin-polarised): from 19 s (20 atoms, 54 k-points) to 30 s (40 atoms, 3×3×3 k-mesh) on 4 vCPUs (AMD EPYC), summing to 1.7 min.", "r²SCAN+U single point, 13 runs (40 atoms, spin-polarised): from 12 s to 30 s (both of those: 24 k-points) on 16 vCPUs (AMD EPYC), summing to 4.1 min.", "UppASD, classical Heisenberg Monte Carlo temperature scan with the model's ground state and spin waves (3 spins and 36 couplings per cell, supercells of some thousands of spins): 25 s on 16 vCPUs (AMD EPYC).", "Together these used 79 vCPU-minutes."]}}